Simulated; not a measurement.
{"film": "amorphous In–Ga–Zn oxide (In:Ga:Zn = 4:1:1)", "defect": "an added H₂ molecule", "series": "H₂ molecules in amorphous In–Ga–Zn oxide (In:Ga:Zn = 4:1:1), from site to site", "method": "Plane-wave PAW DFT in our DFT code, at the one k-point (¼, ¼, ¼) and at the film's own fixed lattice. r²SCAN found the structures, with the middle of a smooth cutoff at 330 eV in the searches and then at 540 eV. HSE06, DD-PBE0 and HISS are single points at those structures, at 510 eV. DD-PBE0 has 1/ε∞ = 0.257 of exact exchange, by the film's calculated ε∞, and HISS is a double range-separated hybrid. An even number of electrons was relaxed without spin, and then tested for a lower magnetic state in r²SCAN, but in the hybrids only at saddles with a narrow gap. \"HSE06, relaxed\" is no single point, but has each structure converged again in HSE06. At each charge DFT relaxed starting structures about the site, and for a full shell that stayed there a learned potential proposed more. The lowest form at the site was taken, which needn't be the lowest in the cell. Where hops were searched, it then settled, step by step, into any lower minimum that it reaches with its electrons kept, either over less than 0.2 eV or, if that minimum is no hop away, by a way no higher than its lowest hop. Values are for the settled form unless they say otherwise. Only intact H₂ was searched, and a split pair may lie lower. Its turning is treated as a harmonic vibration, which is crude in a wide void. A formation energy has the Fermi level at the conduction edge, counts O from ½O₂ and H from ½H₂ at rest, and has Kumagai and Oba's correction for a charge's images. A level (q/q′) is the Fermi level at which those charges tie. Levels are counted from the same method's conduction edge in the perfect cell, with its atoms at rest, so a negative one is in the gap and a positive one in the band. That edge is at Γ, from a 2×2×2 mesh. Electrons that spread over more than a quarter of the atoms are the band's, and give no value. Atoms' shares and charges, lengths and harmonic wavenumbers are r²SCAN's. A free energy adds the ideal gas and three modes for each atom that comes or goes, and no other change in the film's vibrations or edges. To see whether the glass itself had relaxed, each full shell's form was undone, with any missing O put back in the best of up to 25 holes. A form one hop away wasn't, and may include such a gain. It's the end of one of the lowest few hops, and others may end lower. In, Ga and Zn count as bonded to O within 2.65, 2.35 and 2.5 Å, and to H within 2.45, 2.2 and 2.25. A bond to O is broken or made if it passes that by 0.15 Å on both sides. Coordinates are in Å from the O, the vacant site, the H or the middle of two H.", "film's_making": "The film is modelled by 7 cubic, periodic and stoichiometric cells of 174 atoms, with no surface and no hydrogen of their own. A learned potential cooled each from a melt, at 10 K/ps from 1,900 to 700 K, at no pressure. 1 more of this film's cells was dropped for beginning to crystallise. r²SCAN relaxed the cells to zero pressure, though a cube keeps a shear stress of about 1 GPa, and aged them: it put a vacancy (neutral, and +2) or a proton at each O, or a hydride beside each metal atom, relaxed, undid that and relaxed again, and kept any form that was over 0.04 eV lower with no O–O or metal–metal bond. A wider search can still find lower ones. A sputtered or ALD film isn't made so, and its structure may differ.", "known_errors": "At 34 sites r²SCAN's search was repeated with twice the effort and another seed. Of their 60 forms, 49 kept their energy within 0.05 eV. Seven came out lower, by up to 0.4 eV (about 30% of r²SCAN's gap), and four higher, by up to 0.75. Forms in five compositions were relaxed again in cells eight times as large, in r²SCAN at the lower cutoff and with no new search. Some bare vacancies then gave their electrons to the band, and fell by 0.4 to 1.5 eV (30% of r²SCAN's gap or more), so the small cell can hold forms that a film wouldn't. They were all three neutral ones whose filled level lay within 0.3 eV of the conduction edge, three of 13 from there to 0.7, and seven of nine at +1 within 0.6, but none of 13 deeper forms. With electrons kept at the defect, 39 levels moved by 0.05 eV (root mean square; 4% of that gap), and 81 formation energies by 0.06, but 20 others, in which more than five atoms move over 0.5 Å, by 0.18 (15%). At the same structures, 16 r²SCAN levels differed in VASP by 0.04 eV, and 40 formation energies by 0.07 (root mean squares; 3 and 5% of the gap). From each method's conduction edge, 29 levels lay on average 0.57 eV higher in r²SCAN than in the RPA with G₀W₀'s edge, and 0.40 higher in HSE06 (19 and 14% of G₀W₀'s gap). DD-PBE0's and HISS's differed from the RPA's by 2 and 5% of it (root mean squares), though their gaps are 17% wider.", "lab_check": "We found no measured energy of H₂ in such a film, so that is unchecked. In crystalline ZnO, r²SCAN's harmonic H–H stretch was 1.4% under the one that measured lines imply.", "cell": {"atoms": "In48 Ga12 Zn12 O102", "side_Å": 13.24, "film's_density_g/cm³": 6.37}, "site": "cell 7, site 91, an O that was chosen beside its cell's widest void, but its defect then led to a lower form of the cell, in which it needn't be a typical one", "cell's_gap_eV": {"r²SCAN": 1.07, "HSE06": 2.1, "DD-PBE0": 2.85, "HISS": 2.97, "HSE06, relaxed": 2.18}, "charges": [{"charge": "0", "starting_structures": "33, of which 8 went to another place or bonding", "hydrogen_is": "H₂", "hydrogen": [{"nearest_O_Å": 2.317, "other_H_Å": 0.747, "Bader_charge_e": 0.0}, {"nearest_O_Å": 2.276, "other_H_Å": 0.747, "Bader_charge_e": -0.01}], "from_the_chosen_site_Å": 3.05, "film's_change": {"furthest_move": "O by 0.16 Å"}, "atoms_within_3.5_Å_xyz": "H 0.23 -0.26 -0.13; H -0.23 0.26 0.13; Zn -1.81 -0.25 -1.55; O 2.28 0.06 0.90; Zn -0.97 -2.04 1.01; O -2.31 -1.13 0.01; O -0.59 2.26 1.16; O -0.84 1.48 -2.02; O 0.47 -2.65 -0.26; O 1.91 -0.43 -2.23; In 1.76 2.16 1.20; O -0.15 -1.43 2.69; Ga 3.03 -0.05 -0.78; Zn 1.79 -1.08 2.40; O -0.79 -1.20 -2.95; In -0.72 3.17 -0.72; O 1.42 3.02 -0.65", "H's_wavenumbers_cm⁻¹": [4292, 655, 534, 482, 450, 300], "formation_energy_eV": {"r²SCAN": 0.34, "HSE06": 0.45, "DD-PBE0": 0.44, "HISS": 0.39, "HSE06, relaxed": 0.45}, "a_lower_form_one_hop_away": {"hop": "from H₂ to one H on metal and a hydroxyl", "barrier_in_r²SCAN_eV": 0.41, "formation_energy_eV": {"r²SCAN": 0.22, "HSE06": 0.15, "DD-PBE0": 0.13, "HISS": 0.04, "HSE06, relaxed": 0.15}}, "to_add_for_a_free_energy_eV": {"for its H, against 0.05 bar of H₂": {"100 °C": 0.62, "250 °C": 0.84, "400 °C": 1.05}}}], "notes": ["Adding this defect and undoing it lowered the cell by 0.45 eV in r²SCAN, so the search began again from the lower cell, in which the chosen O may have moved, and all values are counted from that."], "note_on_the_runs": "A run of rough relaxations has up to four, with the time of all and the steps of the longest.", "run_times": ["rough r²SCAN relaxations of a search, in our DFT code, 34 runs (174 to 176 atoms): 40 to 943 s each on 8 vCPUs (AMD EPYC, Intel Xeon).", "relaxations with a learned potential, and not DFT, 3 runs (176 atoms): 7 to 8 s each on one shared H100.", "r²SCAN relaxation and single point, in our DFT code, 3 runs (174 to 176 atoms): 306 to 413 s each on 8 vCPUs (AMD EPYC, Intel Xeon).", "single points in HSE06, DD-PBE0, HISS, with the search for lower states, in our DFT code, 2 runs (174 to 176 atoms): 881 to 1,197 s each on 16 vCPUs (AMD EPYC, Intel Xeon).", "HSE06 relaxation and single point, in our DFT code, 2 runs (174 to 176 atoms): 653 to 757 s each on 16 vCPUs (AMD EPYC, Intel Xeon).", "r²SCAN force constants by finite differences, in our DFT code (176 atoms): 509 s on 8 vCPUs (AMD EPYC).", "the molecule H₂ in each method, in our DFT code (2 atoms): 136 s on one H200.", "rough r²SCAN relaxations of a search, in our DFT code (174 atoms): 11 s on one H200.", "single points in r²SCAN, HSE06, DD-PBE0, HISS, with the search for lower states, in our DFT code (174 atoms): 11,007 s on 32 vCPUs (Intel Xeon).", "single points in HSE06, with the search for lower states, in our DFT code (174 atoms): 42 s on one H100.", "r²SCAN relaxation and single point, in our DFT code (174 atoms): 15 s on one H200."]}